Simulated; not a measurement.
{"formula": "W3Se2S4", "space_group": "P3m1", "property": "electric field gradients and quadrupole couplings", "method": {"name": "r²SCAN+rVV10", "program": "dft", "known_error": "In our tests on 74 crystals, 83 quadrupole couplings of various elements lay typically 10% from the measured ones, and within 25% four times in five, though small ones can be far off."}, "notes": ["The gradients are for atoms at rest. Vzz is the tensor's principal value of largest size. A coupling is the size of eQVzz/h, for the isotope's tabulated quadrupole moment Q (Stone, IAEA, INDC(NDS)-0833, 2021). A site's number counts its element's sites in the structure's order.", "Spin–orbit coupling is left out, which can move the gradients at and beside W. In our tests it moved some heavy elements' by next to nothing, and Bi's in Bi₂Se₃ by over half.", "We haven't compared a gradient at W1, W2 and W3 with measurement, so the known error doesn't cover it.", "The remaining notes are on the crystal's structure and ground state.", "With spin–orbit coupling a gap in r²SCAN+rVV10 is usually too narrow, so it needn't be nearer the real one than the gap without."], "caution": "The crystal's structure or ground state is in some doubt; see the notes after the results.", "values": {"sites": {"W1": {"Vzz_1e21_V_per_m2": -13.8, "asymmetry": 0.0}, "W2": {"Vzz_1e21_V_per_m2": -18.4, "asymmetry": 0.0}, "W3": {"Vzz_1e21_V_per_m2": -18.5, "asymmetry": 0.0}, "Se1": {"Vzz_1e21_V_per_m2": -7.23, "asymmetry": 0.0}, "Se2": {"Vzz_1e21_V_per_m2": -6.92, "asymmetry": 0.0}, "S1": {"Vzz_1e21_V_per_m2": -5.09, "asymmetry": 0.0, "Vzz_axis": "along c", "isotope": "33S", "quadrupole_coupling_size_MHz": 8.55, "highest_NQR_line_MHz": 4.27}, "S2": {"Vzz_1e21_V_per_m2": -5.03, "asymmetry": 0.0, "Vzz_axis": "along c", "isotope": "33S", "quadrupole_coupling_size_MHz": 8.44, "highest_NQR_line_MHz": 4.22}, "S3": {"Vzz_1e21_V_per_m2": -5.22, "asymmetry": 0.0, "Vzz_axis": "along c", "isotope": "33S", "quadrupole_coupling_size_MHz": 8.76, "highest_NQR_line_MHz": 4.38}, "S4": {"Vzz_1e21_V_per_m2": -5.1, "asymmetry": 0.0, "Vzz_axis": "along c", "isotope": "33S", "quadrupole_coupling_size_MHz": 8.56, "highest_NQR_line_MHz": 4.28}}}, "structure": {"cell": {"a": 3.21, "c": 19.662}, "sites": [["W", "1a", 0, 0, 0], ["W", "1a", 0, 0, 0.3569], ["W", "1b", "1/3", "2/3", 0.6729], ["Se", "1b", "1/3", "2/3", 0.0864], ["Se", "1b", "1/3", "2/3", 0.9136], ["S", "1a", 0, 0, 0.5941], ["S", "1a", 0, 0, 0.7517], ["S", "1b", "1/3", "2/3", 0.2781], ["S", "1b", "1/3", "2/3", 0.4357]], "relaxed_in": "r²SCAN+rVV10", "starting_structure": "a calculated one from the Alexandria database"}, "ground_state": {"method": "r²SCAN+rVV10", "program": "dft", "energy_above_hull_meV_per_atom": 20, "magnetic_order": "none"}, "notes_on_the_results": {"notes": ["By Löwdin's projections, S1's p orbital along the axis of Vzz holds 1.56 electrons, and the two across it 1.40 each on average; S3's p orbital along the axis of Vzz holds 1.56 electrons, and the two across it 1.40 each on average; S4's p orbital along the axis of Vzz holds 1.56 electrons, and the two across it 1.40 each on average. These counts move charge from anions to cations, so they compare only between sites with like neighbours, and to about 0.03 electron. In our tests an imbalance of under 0.2 electron followed the gradient poorly.", "The remaining notes are on the crystal's structure and ground state.", "At its size, the gap in r²SCAN+rVV10 is typically 20 to 40% too narrow, by our tests, and can be under half the real one."]}, "run_times": {"this_property": ["r²SCAN+rVV10 single point with electric field gradients (9 atoms, 288 k-points): 21 s on 4 vCPUs (AMD EPYC).", "r²SCAN+rVV10 single point (9 atoms, 288 k-points): 22 s on 4 vCPUs (AMD EPYC).", "Together these used 2.9 vCPU-minutes."]}}